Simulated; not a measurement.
{"formula": "Rh4AlSi3", "space_group": "R3", "property": "Bader charges", "method": {"name": "r²SCAN, with Bader's analysis of the density", "program": "our DFT code", "known_error": "In our tests on over 100 crystals, our DFT code's and VASP's mean charges of an element differed by 0.01 e in the median, and by about 0.3 e at most, in perchlorates, where our DFT code's match a calculation with all the electrons."}, "notes": ["Sites are numbered by element in the order of the structure's list, and are given only where an element's atoms differ by 0.05 e or more.", "A Bader charge is not an oxidation state: in a salt it's usually smaller, and in an alloy it also counts how the atoms share the space.", "Our own script averages the atoms' charges, and gives any maximum of the density on a bond between two like atoms of a non-metal or metalloid to those atoms.", "Electrons between the atoms, as in an electride, count as an atom's unless the density has a maximum there."], "structure": {"cell": {"a": 6.642, "c": 8.218}, "sites": [["Rh", "3a", 0, 0, 0], ["Rh", "9b", 0.0217, 0.758, 0.4647], ["Al", "3a", 0, 0, 0.6929], ["Si", "9b", 0.0996, 0.3879, 0.9032]], "relaxed_in": "r²SCAN", "starting_structure": "a calculated one, made by putting other elements into a structure from the Materials Project or the Crystallography Open Database and relaxing it with the learned potential PET-OMat"}, "values": {"mean_charges_e": {"Rh": -1.05, "Al": 2.14, "Si": 0.69}, "charges_of_unlike_sites_e": {"Rh1": -0.91, "Rh2": -1.1}, "mean_basin_volumes_Å3": {"Rh": 16.8, "Al": 4.8, "Si": 10.9}}, "ground_state": {"method": "r²SCAN", "program": "our DFT code", "energy_above_hull_meV_per_atom": 55, "magnetic_order": "none"}, "run_times": {"this_property": ["Our DFT code, r²SCAN single point with Bader charges (8 atoms, 864 k-points): 44 s on 4 vCPUs (AMD EPYC)."]}}